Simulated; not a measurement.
{"formula": "Sc2ZrIr", "space_group": "Cmcm", "property": "relaxed structure and formation energy", "method": {"name": "r²SCAN", "program": "dft", "known_error": "On alloys and other crystals with few anions or none in our tests, it missed measured formation enthalpies by 0.05 eV per atom and volumes by 1.5% on average. Its competing phases and elements may have used any of our builds. Put on one zero, their energies agreed within 0.13 meV per atom in nine of ten, but about one magnetic run in fifty ended in another state."}, "notes": ["A learned potential took the relaxation's first steps, and DFT finished it. No distortion of lower symmetry was looked for, except any that an order of spins or orbitals brings, so the crystal may be unstable against one.", "The values with spin–orbit coupling rest on a further run, with no atom moved. All the others leave it out.", "The hull is built from a list of measured and predicted phases of these elements, in the same method. Most of those were relaxed by a learned potential and then loosely by DFT, which in a few left the potential's cell as it was.", "In our tests the cohesive energies of 22 transition metals missed by 0.4 eV per atom on average, and a compound carries its elements' errors in proportion.", "The states at the Fermi level are averaged over about 0.1 eV.", "The formation energy is relative to hcp Sc (ferromagnetic in r²SCAN, unlike the real metal; the moments lower that metal by about 40 meV per Sc atom), ω-Zr (lower in r²SCAN than its usual form) and fcc Ir.", "Our list of phases has no other structure of this formula, so none was compared."], "structure": {"cell": {"a": 3.487, "b": 11.149, "c": 8.739}, "sites": [["Sc", "8f", 0, 0.1368, 0.0653], ["Zr", "4c", 0, 0.4372, 0.25], ["Ir", "4c", 0, 0.7546, 0.25]], "relaxed_in": "r²SCAN", "before_relaxation": {"source": "a calculated one from the Alexandria database", "space_group": "Cmcm", "cell": {"a": 3.473, "b": 11.186, "c": 8.71}, "sites": [["Sc", "8f", 0, 0.1354, 0.0622], ["Zr", "4c", 0, 0.4389, 0.25], ["Ir", "4c", 0, 0.7507, 0.25]]}}, "values": {"formation_energy_eV_per_atom": -0.582, "energy_above_hull_meV_per_atom": 88, "cohesive_energy_eV_per_atom": 5.8, "band_gap_eV": 0.0, "states_at_fermi_level_per_eV_per_atom": 0.89, "unenhanced_sommerfeld_coefficient_mJ_per_K2_per_mol_of_atoms": 2.09, "density_g_per_cm3": 7.3, "volume_Å3_per_atom": 21.24, "magnetic_order": "none", "formation_energy_with_spin_orbit_eV_per_atom": -0.581, "band_gap_with_spin_orbit_eV": 0.0, "states_at_fermi_level_with_spin_orbit_per_eV_per_atom": 0.84, "dimensions_of_bonding": 3, "is_polar": false, "nearest_neighbours_Å": {"Zr–Ir": 2.68, "Sc–Ir": 2.71}, "neighbours": {"Sc": "3 Ir (2 at 2.71 and 1 at 3.01 Å), 6 Sc at 3.23 to 3.49 Å and 4 Zr (2 at 3.26 and 2 at 3.36 Å)", "Zr": "2 Ir at 2.68 Å (81° apart), 8 Sc (4 at 3.26 and 4 at 3.36 Å) and 2 Zr at 3.49 Å", "Ir": "2 Zr at 2.68 Å and 6 Sc (4 at 2.71 and 2 at 3.01 Å)"}, "shortest_distances_of_other_pairs_Å": {"Ir–Ir": 3.49}, "lowest_mixture_of_other_formulas": [{"formula": "Sc11Ir4", "space_group": "Fm-3m", "share_of_atoms": 0.5, "formation_energy_eV_per_atom": -0.746, "structure_is_from": "the Materials Project"}, {"formula": "ScZrIr", "space_group": "Pnma", "share_of_atoms": 0.35, "formation_energy_eV_per_atom": -0.838, "structure_is_by_analogy": true}, {"formula": "ScZr8", "space_group": "P6/mmm", "share_of_atoms": 0.15, "formation_energy_eV_per_atom": -0.02, "structure_is_by_analogy": true}], "energy_above_that_mixture_meV_per_atom": 88}, "notes_on_the_results": {"notes": ["No lower state came from starting with parallel or opposed spins."]}, "run_times": {"relaxation_and_ground_state": ["The learned potential PET-MAD, first guess at the structure, which DFT may not use (8 atoms): 12 s on 4 vCPUs (Intel Xeon).", "r²SCAN single point, 14 runs (8 atoms): from 9 s (192 k-points, light settings) to 59 s (192 k-points, spin-polarised, light settings) on 4 vCPUs, summing to 6.7 min.", "r²SCAN single point, 4 runs (16 atoms, 96 k-points, spin-polarised, light settings): 11 to 23 s each on 16 vCPUs (AMD EPYC), summing to 69 s.", "r²SCAN relaxation (8 atoms, 288 k-points, 6 steps): 13 s on 16 vCPUs (AMD EPYC).", "r²SCAN single point with band energies (8 atoms, 288 k-points, bands at 238 k-points): 11 s on 16 vCPUs (AMD EPYC).", "r²SCAN single point with density of states (8 atoms, 108 k-points, 864-point k-mesh for the density of states): 16 s on 4 vCPUs (AMD EPYC).", "r²SCAN+SOC single point with density of states (8 atoms, 108 k-points, 864-point k-mesh for the density of states): 22 s on 16 vCPUs (AMD EPYC).", "Together these used 59 vCPU-minutes."]}}